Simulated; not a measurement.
{"material": "Gd on 3C-SiC(110)", "family": "contacts to silicon carbide", "design": {"semiconductor": "3C-SiC", "face": "(110)", "contact": "Gd"}, "name": "Gd on 3C-SiC(110)", "semiconductor": "3C-SiC", "semiconductor_face": "(110)", "contact": "Gd", "contact_structure": "hcp", "contact_space_group": "P6_3/mmc", "spin": "none, so any magnetic order is left out", "terminating_element": null, "segregated_element": null, "method": "Periodic cells of alternating semiconductor and contact, each with two interfaces and its own orientation of the contact, which takes the strain. The learned potential PET-MAD chose each cell's endings and arrangement. Our DFT code then relaxed all but the semiconductor's middle in r²SCAN (PAW, 480 eV). A barrier joins r²SCAN's Fermi level to the bulk's HSE06 band edges through the electrostatic potential in that middle, with spin–orbit coupling in the valence edge. It and the interface energy are means of the cell's two interfaces. The interface energy is against the bulk semiconductor and the strained contact, whose strain energy is the learned potential's, at the chemical potentials given, which are in the middle of any range that is left free, and against the pure element for any added atoms. That with no reservoir has each cell at the potentials that favour it least, of those that the two crystals allow. A relaxation has settled once its forces are under 0.12 eV/Å and the next step promises under 0.03 eV, or once they are under 0.35 eV/Å and two steps have gained under 0.03 eV.", "check_against_measurements": {"summary": "This method failed its comparison with measurements on such contacts. Against 8 published barriers of cleanly laid or reacted contacts on bare 6H-SiC, it was 0.39 eV off (root mean square), and 0.18 eV too high on average. Seven more, on oxygen-covered 3C-SiC, were 0.71 eV too low. Over all 15, the difference between two contacts was 0.51 eV off, which is worse than the 0.41 eV of predicting none, and had the right sign in only 12 of 23 pairs that differ by 0.2 eV or more. Most compounds, and interface energies, are unchecked. The calculated gaps are 0.11 to 0.14 eV under the measured ones in Hara's thesis (Kyoto University). So these values are this method's, and aren't known to be a real contact's.", "properties": {}}, "known_limit": "Where our DFT code holds a lanthanide's 4f shell in the core, it uses pslibrary's PAW files with an added f projector. That projector was set by agreement with VASP, so a repeat in VASP isn't wholly independent.", "notes": ["the 4f electrons of Gd are held in the core, as for a trivalent atom", "every interface is clean and at 0 K; the search lets the outer 3 to 4 Å of each crystal mix, which for a reactive metal can take up most or all of the contact, as that may be only 11 Å thick", "the search is short and can miss the lowest arrangement, and the barriers have no image lowering or band bending", "the k-mesh is shifted to leave out the zone's centre, so states at a band's very edge aren't sampled; a negative barrier means that the Fermi level lies in the band, and its size is rough", "VASP supplied the band edges' small steps from the k-mesh to the true extrema, and the spin–orbit shift", "the learned potential was given Y in place of Gd"], "caution": "Some of these results are doubtful; see the notes after them.", "electron_barrier_eV": 0.6, "hole_barrier_eV": 1.62, "hse06_band_gap_eV": 2.22, "interface_energy_J_per_m2": 0.44, "interface_energy_with_no_reservoir_J_per_m2": 0.51, "values_are": "means over the cells", "cells_without_a_result": 0, "barrier_standard_error_eV": 0.27, "barrier_standard_error_is": "from the 0.27 eV by which such a contact's cells usually scatter", "chemical_potentials_against_the_elements_eV": {"Si": -0.36, "C": -0.36, "Gd": 0.0}, "cells": [{"contact_face": "(10-10)", "contact_strains_percent": [2.8, -6.1], "area_angstrom2": 40.2, "formula": "C37Gd20Si38", "electron_barrier_eV": 0.6, "hole_barrier_eV": 1.62, "interface_energy_J_per_m2": 0.44, "rough_electron_barriers_at_the_semiconductors_upper_and_lower_faces_from_the_field_in_its_middle_eV": [0.35, 0.85], "k_mesh": [6, 4, 1], "largest_force_eV_per_angstrom": 0.099, "relaxation_settled": true, "thickest_mixed_layer_angstrom": 3.6, "contact_atoms": 20, "contact_atoms_over_3.6_angstrom_from_the_semiconductors": 8, "structure_from_the_learned_potential": {"lattice_angstrom": [[3.079, 4.354, 0.0], [-6.157, 4.354, 0.0], [-2.641, 2.458, 35.562]], "species": ["Gd", "Gd", "Gd", "Gd", "Gd", "Gd", "C", "Si", "C", "Si", "Si", "C", "Si", "C", "Si", "C", "C", "Si", "Si", "C", "Si", "C", "Si", "C", "Si", "C", "Si", "C", "Si", "C", "Si", "C", "Si", "C", "Si", "C", "Si", "C", "Si", "C", "Si", "C", "Si", "C", "Si", "C", "Si", "C", "Si", "C", "Si", "C", "Si", "C", "Si", "C", "Si", "C", "Si", "C", "Si", "C", "Si", "C", "Si", "C", "Si", "C", "C", "Si", "Si", "C", "Si", "C", "Si", "C", "Si", "C", "Gd", "Gd", "C", "Gd", "Gd", "Si", "Gd", "Si", "Gd", "Gd", "Gd", "Gd", "Gd", "Gd", "Gd", "Gd", "Gd"], "cartesian_positions_angstrom": [[-1.654, 7.094, -14.296], [1.462, 4.877, -13.846], [-3.491, 5.12, -12.354], [-0.135, 2.75, -11.168], [-0.219, 6.041, -10.787], [-3.214, 8.281, -10.532], [-4.389, 5.714, -10.215], [-2.816, 4.66, -9.784], [0.022, 3.324, -8.597], [1.536, 2.198, -8.511], [-1.476, 2.201, -8.49], [-3.089, 3.236, -8.49], [-1.649, 6.553, -8.337], [-3.11, 7.617, -8.35], [0.013, 4.347, -7.013], [-1.537, 1.102, -6.948], [-4.625, 5.433, -6.953], [-0.007, 0.012, -6.915], [-3.096, 4.334, -6.914], [-1.539, 5.405, -6.883], [-1.544, 6.526, -5.367], [-3.085, 3.256, -5.383], [-4.616, 6.534, -5.401], [-3.077, 7.624, -5.371], [-1.535, 2.182, -5.398], [0.006, 3.273, -5.422], [-3.079, 4.354, -3.848], [-1.539, 5.442, -3.848], [-6.157, 4.354, -3.848], [-4.618, 5.442, -3.848], [0.0, 4.354, -3.848], [-1.539, 1.088, -3.848], [-1.539, 6.531, -2.309], [-3.079, 3.265, -2.309], [-4.618, 6.531, -2.309], [-3.079, 7.619, -2.309], [-1.539, 2.177, -2.309], [0.0, 3.265, -2.309], [-3.079, 4.354, -0.77], [-1.539, 5.442, -0.77], [-6.157, 4.354, -0.77], [-4.618, 5.442, -0.77], [0.0, 4.354, -0.77], [-1.539, 1.088, -0.77], [-1.539, 6.531, 0.77], [-3.079, 3.265, 0.77], [-4.618, 6.531, 0.77], [-3.079, 7.619, 0.77], [-1.539, 2.177, 0.77], [0.0, 3.265, 0.77], [-3.079, 4.354, 2.309], [-1.539, 5.442, 2.309], [-6.157, 4.354, 2.309], [-4.618, 5.442, 2.309], [0.0, 4.354, 2.309], [-1.539, 1.088, 2.309], [-1.539, 6.531, 3.848], [-3.079, 3.265, 3.848], [-4.618, 6.531, 3.848], [-3.079, 7.619, 3.848], [-1.539, 2.177, 3.848], [0.0, 3.265, 3.848], [-3.075, 4.332, 5.403], [-1.534, 5.438, 5.376], [-6.164, 4.389, 5.366], [-4.594, 5.432, 5.377], [-0.007, 4.322, 5.418], [-1.568, 1.077, 5.417], [-0.022, 3.193, 6.854], [1.546, 2.212, 6.876], [-1.618, 6.546, 6.89], [-3.091, 7.698, 6.899], [-1.522, 2.105, 7.022], [-3.052, 3.264, 7.068], [-2.687, 4.843, 8.273], [-4.501, 5.573, 8.48], [-6.048, 4.429, 8.469], [-1.392, 1.223, 8.76], [0.128, 3.418, 9.134], [-0.261, 6.75, 9.708], [-1.909, 4.534, 9.949], [-3.595, 5.983, 10.654], [-0.708, 0.652, 11.238], [-1.571, 7.785, 12.337], [-1.332, 4.203, 12.355], [-2.752, 1.946, 12.715], [-4.234, 6.228, 13.873], [-4.142, 2.904, 15.098], [-1.235, 0.858, 14.919], [-2.787, 5.214, 17.107], [0.279, 3.049, 17.068], [-5.83, 4.104, 18.146], [-2.798, 1.959, 18.247], [-4.29, 6.28, 20.292], [-1.24, 4.123, 20.213]]}, "structure_relaxed_in_r2scan": {"lattice_angstrom": [[3.079, 4.354, 0.0], [-6.157, 4.354, 0.0], [-2.705, 2.503, 35.577]], "species": ["Gd", "Gd", "Gd", "Gd", "Gd", "Gd", "C", "Si", "C", "Si", "Si", "C", "Si", "C", "Si", "C", "C", "Si", "Si", "C", "Si", "C", "Si", "C", "Si", "C", "Si", "C", "Si", "C", "Si", "C", "Si", "C", "Si", "C", "Si", "C", "Si", "C", "Si", "C", "Si", "C", "Si", "C", "Si", "C", "Si", "C", "Si", "C", "Si", "C", "Si", "C", "Si", "C", "Si", "C", "Si", "C", "Si", "C", "Si", "C", "Si", "C", "C", "Si", "Si", "C", "Si", "C", "Si", "C", "Si", "C", "Gd", "Gd", "C", "Gd", "Gd", "Si", "Gd", "Si", "Gd", "Gd", "Gd", "Gd", "Gd", "Gd", "Gd", "Gd", "Gd"], "cartesian_positions_angstrom": [[-1.586, 7.054, -14.296], [1.531, 4.831, -13.857], [-3.429, 5.087, -12.429], [-0.108, 2.724, -11.116], [-0.206, 6.02, -10.746], [-3.17, 8.266, -10.579], [-4.406, 5.719, -10.214], [-2.86, 4.65, -9.807], [0.018, 3.336, -8.581], [1.531, 2.212, -8.505], [-1.476, 2.206, -8.499], [-3.104, 3.238, -8.509], [-1.666, 6.549, -8.337], [-3.116, 7.624, -8.357], [0.015, 4.353, -7.004], [-1.54, 1.11, -6.942], [-4.631, 5.438, -6.951], [-0.015, 0.018, -6.916], [-3.105, 4.337, -6.914], [-1.543, 5.408, -6.88], [-1.55, 6.53, -5.366], [-3.088, 3.257, -5.383], [-4.619, 6.537, -5.4], [-3.082, 7.626, -5.37], [-1.536, 2.184, -5.399], [0.004, 3.276, -5.415], [-3.079, 4.354, -3.848], [-1.539, 5.442, -3.848], [-6.157, 4.354, -3.848], [-4.618, 5.442, -3.848], [0.0, 4.354, -3.848], [-1.539, 1.088, -3.848], [-1.539, 6.531, -2.309], [-3.079, 3.265, -2.309], [-4.618, 6.531, -2.309], [-3.079, 7.619, -2.309], [-1.539, 2.177, -2.309], [0.0, 3.265, -2.309], [-3.079, 4.354, -0.77], [-1.539, 5.442, -0.77], [-6.157, 4.354, -0.77], [-4.618, 5.442, -0.77], [0.0, 4.354, -0.77], [-1.539, 1.088, -0.77], [-1.539, 6.531, 0.77], [-3.079, 3.265, 0.77], [-4.618, 6.531, 0.77], [-3.079, 7.619, 0.77], [-1.539, 2.177, 0.77], [0.0, 3.265, 0.77], [-3.079, 4.354, 2.309], [-1.539, 5.442, 2.309], [-6.157, 4.354, 2.309], [-4.618, 5.442, 2.309], [0.0, 4.354, 2.309], [-1.539, 1.088, 2.309], [-1.539, 6.531, 3.848], [-3.079, 3.265, 3.848], [-4.618, 6.531, 3.848], [-3.079, 7.619, 3.848], [-1.539, 2.177, 3.848], [0.0, 3.265, 3.848], [-3.07, 4.337, 5.398], [-1.531, 5.443, 5.378], [-6.163, 4.389, 5.368], [-4.59, 5.432, 5.375], [-0.002, 4.328, 5.409], [-1.564, 1.082, 5.413], [-0.016, 3.197, 6.853], [1.562, 2.21, 6.875], [-1.61, 6.567, 6.885], [-3.086, 7.7, 6.899], [-1.518, 2.109, 7.019], [-3.042, 3.272, 7.059], [-2.696, 4.836, 8.285], [-4.492, 5.568, 8.476], [-6.042, 4.403, 8.502], [-1.385, 1.226, 8.744], [0.176, 3.402, 9.132], [-0.266, 6.727, 9.695], [-1.893, 4.511, 9.949], [-3.593, 5.951, 10.714], [-0.728, 0.626, 11.235], [-1.575, 7.836, 12.351], [-1.319, 4.167, 12.388], [-2.772, 1.932, 12.698], [-4.263, 6.249, 13.876], [-4.136, 2.889, 15.14], [-1.246, 0.869, 14.928], [-2.769, 5.191, 17.104], [0.261, 3.054, 17.082], [-5.805, 4.081, 18.166], [-2.791, 1.947, 18.273], [-4.305, 6.295, 20.314], [-1.24, 4.116, 20.171]]}}], "notes_on_the_results": {"notes": ["in its cell the two crystals have mixed, so the interface isn't abrupt: the barrier there is that of the mixed layer found, and not of the contact's own crystal and face, and the interface energy includes the heat of that reaction, as far as this thin cell and short search let it go", "the search could add or remove atoms at the chemical potentials given, as if from a reservoir, and the interface energy includes what that gained; had the two crystals been their only source, with pure elements left over, the same cells would give 0.51 J/m², or less if those elements reacted in turn"]}, "run_times": ["structure search with the learned potential PET-MAD, 2 runs (95 to 126 atoms): 366 to 579 s each on 16 vCPUs (AMD EPYC).", "r²SCAN relaxation in our DFT code (95 atoms): 147 s on 16 vCPUs (Intel Xeon).", "r²SCAN single point in our DFT code (95 atoms): 180 s on 16 vCPUs (AMD EPYC)."]}